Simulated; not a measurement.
{"formula": "C16H12HgN6O4", "space_group": "P-1", "property": "orbital make-up of the electronic states", "method": {"name": "r²SCAN+rVV10, with Löwdin's projections of the states", "program": "our DFT code", "known_error": "In our tests on 61 crystals, our DFT code and VASP agreed within 0.05 eV on a centre and 1 point on a share nine times in ten, but another choice of orbitals often changes a share by 10 to 60% of itself, and typically moves a centre by 0.1 eV, or by 0.3 for an early metal's d and 0.7 for a metal's p."}, "notes": ["Our DFT code projects the states on free atoms' orbitals, made orthogonal by Löwdin's method, and our own script averages over energy, so counts and shares are approximate.", "A shell's centre is the mean energy of the middle 80% of its filled states, over all its element's atoms, and its marks are the means around their 10% and 90% points. Its count includes its share of the bonds, so a formally empty shell has one too.", "Energies are from the valence-band top, and states are counted down to −12 eV, or −17 for Hg 5d. A shell may have gaps between its marks, so its centre is a mean and needn't be a level. Weight in a distant band can pull a mark far out, and the centre too.", "The shares of the highest filled and the lowest empty state are means over any states that are degenerate with them. Those within 0.3 eV can differ, since a flatter band nearby can outweigh that state.", "The rest of the states lies in shells that aren't named, such as most elements' outer s, or in no orbital, as between the atoms. Most metals' empty p shells aren't projected on, so their neighbours' counts and shares take in part of that weight.", "These states are calculated without spin–orbit coupling, which would split Hg 5d.", "The remaining notes are on the crystal's structure and ground state.", "In a crystal of molecules, the gap in r²SCAN+rVV10 was typically 35 to 45% narrower than by G₀W₀ in our tests."], "caution": "Some of these results are doubtful; see the notes after them.", "structure": {"cell": {"a": 7.769, "b": 9.165, "c": 12.105, "alpha": 81.32, "beta": 82.34, "gamma": 72.79}, "sites": [["Hg", "2i", 0.1211, 0.3393, 0.2595], ["C", "2i", 0.2251, 0.1489, 0.4993], ["C", "2i", 0.2223, 1.0039, 0.9853], ["C", "2i", 0.2618, 0.4598, 0.0098], ["C", "2i", 0.2552, 0.6426, 0.5303], ["C", "2i", 0.2674, 0.8743, 0.061], ["C", "2i", 0.3169, 0.0868, 0.5965], ["C", "2i", 0.3333, 0.0199, 0.8848], ["C", "2i", 0.3711, 0.4723, 0.9082], ["C", "2i", 0.3142, 0.747, 0.4525], ["C", "2i", 0.3509, 0.5736, 0.6247], ["C", "2i", 0.4338, 0.2827, 0.4361], ["C", "2i", 0.4278, 0.7569, 0.0391], ["C", "2i", 0.4621, 0.2274, 0.0642], ["C", "2i", 0.4875, 0.9057, 0.8593], ["C", "2i", 0.5031, 0.6108, 0.6423], ["C", "2i", 0.4725, 0.7847, 0.4666], ["O", "2i", 0.044, 0.3891, 0.8183], ["O", "2i", 0.0635, 0.7664, 0.8339], ["O", "2i", 0.0245, 0.574, 0.3486], ["O", "2i", 0.0334, 0.0943, 0.3129], ["N", "2i", 0.044, 0.3329, 0.731], ["N", "2i", 0.0552, 0.8874, 0.7689], ["N", "2i", 0.2828, 0.2438, 0.4211], ["N", "2i", 0.3075, 0.3408, 0.0864], ["N", "2i", 0.4657, 0.1168, 0.613], ["N", "2i", 0.5237, 0.3683, 0.8839], ["H", "2i", 0.1056, 0.1178, 0.4867], ["H", "2i", 0.101, 0.0959, 1.0026], ["H", "2i", 0.1391, 0.5501, 0.0279], ["H", "2i", 0.1374, 0.6092, 0.5173], ["H", "2i", 0.1845, 0.8598, 0.1391], ["H", "2i", 0.2634, 0.0109, 0.6604], ["H", "2i", 0.2957, 0.124, 0.8271], ["H", "2i", 0.329, 0.5737, 0.8485], ["H", "2i", 0.2447, 0.7998, 0.3783], ["H", "2i", 0.3054, 0.4879, 0.6833], ["H", "2i", 0.4208, 0.4458, 0.2865], ["H", "2i", 0.4274, 0.0804, 0.2181]], "relaxed_in": "r²SCAN+rVV10", "starting_structure": "a measured one from the Crystallography Open Database"}, "values": {"filled_shells": {"Hg 5d": {"electrons_per_atom": 9.9, "centre_eV": -5.09, "lower_mark_eV": -6.6, "upper_mark_eV": -3.6}, "C 2p": {"electrons_per_atom": 2.8, "centre_eV": -5.06, "lower_mark_eV": -9.9, "upper_mark_eV": -1.0}, "O 2p": {"electrons_per_atom": 4.5, "centre_eV": -3.99, "lower_mark_eV": -8.5, "upper_mark_eV": -0.7}, "N 2p": {"electrons_per_atom": 3.2, "centre_eV": -4.72, "lower_mark_eV": -9.2, "upper_mark_eV": -0.7}, "H 1s": {"electrons_per_atom": 0.7, "centre_eV": -5.86, "lower_mark_eV": -10.0, "upper_mark_eV": -3.2}}, "shares_within_0.3_eV_of_the_valence_band_top_percent": {"O 2p": 42, "N 2p": 24, "C 2p": 15, "Hg 5d": 2, "H 1s": 1, "the rest": 17}, "shares_within_0.3_eV_of_the_conduction_band_bottom_percent": {"C 2p": 51, "N 2p": 44, "O 2p": 1, "the rest": 4}, "shares_of_the_highest_filled_state_percent": {"O 2p": 44, "N 2p": 24, "C 2p": 13, "Hg 5d": 2, "the rest": 18}, "shares_of_the_lowest_empty_state_percent": {"C 2p": 50, "N 2p": 45, "O 2p": 1, "the rest": 4}}, "ground_state": {"method": "r²SCAN+rVV10", "program": "our DFT code", "energy_above_hull_meV_per_atom": 403, "magnetic_order": "none"}, "notes_on_the_results": {"notes": ["What a shell has below the lowest energy that is counted, as in the 2s bands of N, O and F, is left out, so its count can be short. That limit may run through a band here, so the marks and centres of H 1s may depend on it.", "The remaining notes are on the crystal's structure and ground state.", "Its volume ends 10% smaller and its cell's a ends 8% shorter than in the measured structure from which it began. The calculation leaves out thermal and zero-point expansion."]}, "run_times": {"this_property": ["Our DFT code, r²SCAN+rVV10 single point with density of states (78 atoms, 36 k-points, 280-point k-mesh for the density of states): 6.1 min on 16 vCPUs (Intel Xeon)."]}}